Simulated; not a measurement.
{"formula": "CaPdAl", "space_group": "Pbcm", "property": "surface energy and work function", "of": {"face": "(0 0 1)", "termination": "half a plane of Al, with CaPd at 1.39 Å beneath it as cut"}, "method": {"name": "r²SCAN on a slab", "program": "dft", "known_error": "In our r²SCAN tests, work functions were 0.2 eV too low on average and up to 0.7 (37 faces of 16 crystals), and five elements' mean surface energies within 21% of measurement; compounds' are untested."}, "notes": ["The surface stress is rough: in our test on one face of a metal, it went from 0.8 to 1.9 N/m with the mesh and the thickness.", "The cut leaves half of one plane on each side, and a face that ends in a whole plane can have very different values.", "The slab is bare and stoichiometric. A learned potential (PET-OMat) chose its cut and starting positions, from which r²SCAN relaxed it. A reconstruction may have been missed, and no other thickness was tried."], "values": {"surface_energy_J_per_m2": 1.09, "work_function_eV": 3.57, "tensile_surface_stress_averaged_over_directions_N_per_m": 0.8, "outer_atoms_move_out_from_slab_middle_A": {"Al": -0.27}}, "structure": {"cell": {"a": 5.707, "b": 7.859, "c": 5.579}, "sites": [["Ca", "4d", 0.137, 0.0993, 0.25], ["Pd", "4d", 0.3729, 0.476, 0.25], ["Al", "4c", 0.6044, 0.25, 0]], "relaxed_in": "r²SCAN", "starting_structure": "a calculated one from the Materials Project", "slab": {"atoms": 48, "thickness_A": 11.2, "surface_cell": {"a": 7.86, "b": 11.41, "gamma": 90.0}}}, "ground_state": {"method": "r²SCAN", "program": "dft", "energy_above_hull_meV_per_atom": 0, "magnetic_order": "none"}, "notes_on_the_results": {"notes": ["The cut breaks 13.4 Ca–Al (3.23 to 3.55 Å), 8.9 Ca–Ca (3.56 to 3.66 Å), 8.9 Ca–Pd (3.15 Å), 8.9 Pd–Al (2.57 to 2.62 Å), 4.5 Al–Al (2.79 Å) and 4.5 Pd–Pd (3.17 Å) bonds per nm², for the two new faces together.", "Another cut of this face gives 1.13 J/m², as the mean of its two sides."]}, "run_times": {"this_property": ["The learned potential PET-OMat, first guess at the structure, which DFT may not use (12 atoms): 7 s on 4 vCPUs (AMD EPYC).", "The learned potential PET-OMat, screening and relaxations of candidate slabs, 3 runs (at most 112 atoms): from 35 s (1 face) to 3.2 min (12 faces) on 16 vCPUs (AMD EPYC), summing to 4.5 min.", "r²SCAN relaxation in a fixed cell, 5 runs (cell with vacuum): from 22 s (24 atoms, 35 k-points, 4 steps) to 1.9 min (48 atoms, 28 k-points, 4 steps) on 16 vCPUs (AMD EPYC), summing to 5.3 min.", "r²SCAN single point, 2 runs: 40 s (12 atoms, 840 k-points) and 1.9 min (24 atoms, 70 k-points, cell with vacuum) on 4 vCPUs.", "r²SCAN single point, 8 runs: from 17 s (12 atoms, 840 k-points) to 1.8 min (48 atoms, 50 k-points, cell with vacuum) on 16 vCPUs (AMD EPYC), summing to 6.1 min.", "Together these used 4.4 vCPU-hours.", "These runs were for 5 cuts of its faces together."]}}